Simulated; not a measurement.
{"formula": "Mg3ZnSe4", "space_group": "P-43m", "property": "phonon spectrum", "method": {"name": "harmonic phonons by finite displacements in r²SCAN+rVV10", "program": "The DFT code for the forces and phonopy 4.13 for the interpolation, with our own scripts for the force constants and sums", "known_error": "In our tests of r²SCAN on insulators without moments, the highest optical frequency at Γ, without any longitudinal shift, was typically 1.3% from the measured one (91 crystals) and the entropy at 298 K 1.2% (62), with nine in ten within about 6 and 4%, but one soft polar mode was 30% too low."}, "notes": ["The force constants are from frozen waves at 5 distinct wavevectors, on a superlattice that is at least 16 Å across.", "The LO–TO splitting is from Born charges and ε∞ found by perturbation theory with r²SCAN.", "The optical frequencies at Γ are without the shift of the longitudinal modes.", "The sums over the modes are given whether or not the crystal survives to each temperature, and leave out anharmonicity and thermal expansion.", "An instability between the calculated wavevectors could be missed, as could a weak one to a uniform strain.", "The Debye temperature is that of a Debye spectrum with the same mean frequency, and can lie far from the usual one, which rests on the sound waves.", "The dispersion's lines are in the reciprocal axes of the conventional cell, and run from Γ up to the wave that doubles the primitive cell. A point with * is interpolated, which is least sure for the lowest branches, and can make a real mode imaginary. At ζ = 0 the longitudinal modes have their shift for that direction.", "The remaining notes are on the crystal's structure and ground state.", "The gap in r²SCAN+rVV10 is typically 20 to 30% too narrow, by our tests."], "structure": {"cell": {"a": 5.857}, "sites": [["Mg", "3c", 0, 0.5, 0.5], ["Zn", "1a", 0, 0, 0], ["Se", "4e", 0.2434, 0.2434, 0.2434]], "relaxed_in": "r²SCAN+rVV10", "starting_structure": "a calculated one from the Alexandria database"}, "values": {"has_imaginary_modes": false, "highest_frequency_cm-1": 343, "optical_frequencies_at_gamma_cm-1": [77, 77, 77, 81, 81, 81, 177, 177, 181, 192, 192, 192, 278, 278, 278, 279, 279, 279, 313, 313, 313], "highest_longitudinal_frequency_at_gamma_cm-1": 343, "frequencies_at_zone_boundary_cm-1": {"R": [52, 52, 52, 56, 56, 56, 59, 59, 170, 170, 170, 177, 194, 194, 194, 278, 278, 281, 281, 281, 303, 303, 303, 316], "X": [57, 57, 69, 69, 87, 102, 104, 104, 115, 122, 164, 169, 188, 188, 212, 276, 276, 281, 284, 284, 289, 289, 307, 341], "M": [59, 59, 64, 66, 84, 102, 102, 105, 142, 142, 146, 152, 192, 192, 208, 275, 280, 285, 285, 285, 292, 301, 301, 311]}, "dispersion_cm-1": {"(ζ, 0, 0)": {"ζ = 0": [0, 0, 0, 77, 77, 77, 81, 81, 81, 177, 177, 181, 192, 192, 201, 278, 278, 278, 279, 279, 303, 313, 313, 343], "ζ = 1/8*": [16, 16, 31, 78, 78, 79, 84, 84, 84, 172, 175, 178, 192, 192, 204, 278, 278, 278, 279, 279, 303, 311, 311, 343], "ζ = 1/4*": [33, 33, 61, 77, 77, 85, 91, 92, 92, 159, 171, 174, 191, 191, 208, 278, 278, 279, 279, 279, 303, 303, 305, 342], "ζ = 3/8*": [48, 48, 73, 73, 82, 96, 98, 101, 101, 141, 167, 171, 189, 189, 211, 277, 277, 280, 281, 281, 295, 295, 306, 341], "ζ = 1/2": [57, 57, 69, 69, 87, 102, 104, 104, 115, 122, 164, 169, 188, 188, 212, 276, 276, 281, 284, 284, 289, 289, 307, 341]}, "(ζ, ζ, 0)": {"ζ = 0": [0, 0, 0, 77, 77, 77, 81, 81, 81, 177, 177, 181, 192, 192, 201, 278, 278, 278, 279, 279, 303, 313, 313, 343], "ζ = 1/8*": [16, 28, 46, 77, 80, 81, 82, 85, 91, 171, 171, 175, 192, 192, 205, 278, 279, 279, 279, 279, 301, 308, 311, 340], "ζ = 1/4*": [33, 55, 74, 77, 84, 86, 92, 92, 108, 156, 158, 169, 192, 192, 207, 278, 279, 280, 280, 282, 297, 300, 306, 332], "ζ = 3/8*": [49, 69, 70, 75, 76, 93, 98, 110, 123, 145, 150, 162, 192, 192, 208, 277, 279, 283, 284, 286, 293, 298, 300, 319], "ζ = 1/2": [59, 59, 64, 66, 84, 102, 102, 105, 142, 142, 146, 152, 192, 192, 208, 275, 280, 285, 285, 285, 292, 301, 301, 311]}, "(ζ, ζ, ζ)": {"ζ = 0": [0, 0, 0, 77, 77, 77, 81, 81, 81, 177, 177, 181, 192, 192, 201, 278, 278, 278, 279, 279, 303, 313, 313, 343], "ζ = 1/8*": [23, 23, 61, 76, 76, 80, 87, 92, 92, 169, 169, 171, 192, 192, 206, 278, 279, 279, 279, 279, 300, 309, 309, 338], "ζ = 1/4": [42, 42, 71, 71, 73, 87, 101, 101, 118, 158, 158, 162, 192, 192, 208, 278, 278, 279, 283, 283, 299, 300, 300, 327], "ζ = 3/8*": [52, 52, 62, 62, 62, 68, 78, 78, 154, 165, 165, 169, 193, 193, 202, 278, 278, 280, 283, 283, 300, 300, 304, 317], "ζ = 1/2": [52, 52, 52, 56, 56, 56, 59, 59, 170, 170, 170, 177, 194, 194, 194, 278, 278, 281, 281, 281, 303, 303, 303, 316]}}, "density_of_states": {"bin_width_cm-1": 20, "percent_of_modes": [0, 1, 6, 14, 10, 5, 2, 5, 7, 8, 4, 0, 0, 11, 16, 7, 3, 0]}, "mean_frequency_cm-1": 184, "mean_frequency_by_element_cm-1": {"Mg": 255, "Zn": 139, "Se": 142}, "debye_temperature_of_the_mean_frequency_K": 352, "widest_gap_cm-1": 63, "branch_groups": [{"branches": 12, "range_cm-1": [0, 181], "kinetic_energy_percent": {"Se": 73, "Mg": 14, "Zn": 13}}, {"branches": 3, "range_cm-1": [188, 212], "kinetic_energy_percent": {"Se": 52, "Zn": 47}}, {"branches": 9, "range_cm-1": [275, 343], "kinetic_energy_percent": {"Mg": 81, "Se": 18}}], "zero_point_energy_meV_per_atom": 34.2, "vibrational_free_energy_meV_per_atom": {"50 K": 33, "100 K": 29, "200 K": 10, "298 K": -19, "600 K": -152, "1000 K": -387}, "vibrational_entropy_J_per_K_mol_atoms": {"50 K": 4.3, "100 K": 11.8, "200 K": 24.3, "298 K": 33.2, "600 K": 49.9, "1000 K": 62.5}, "isochoric_heat_capacity_J_per_K_mol_atoms": {"50 K": 7.4, "100 K": 14.6, "200 K": 21.1, "298 K": 23.0, "600 K": 24.4, "1000 K": 24.8}, "isochoric_specific_heat_at_298_K_J_per_g_K": 0.406, "mean_on_site_force_constant_N_per_m": {"Mg": 102, "Zn": 91, "Se": 120}, "rms_displacement_along_one_axis_at_298_K_Å": {"Mg": 0.122, "Zn": 0.124, "Se": 0.112}, "rms_displacement_along_one_axis_at_0_K_Å": {"Mg": 0.06, "Zn": 0.05, "Se": 0.045}}, "ground_state": {"method": "r²SCAN+rVV10", "program": "dft", "energy_above_hull_meV_per_atom": 31, "magnetic_order": "none"}, "notes_on_the_results": {"notes": ["The zone's boundary is listed only where a wave doubles the cell. The softest mode there has 57% of its kinetic energy on Se and 37% on Zn. Zn moves furthest."]}, "run_times": {"this_property": ["r²SCAN+rVV10 single point, 5 runs (8 atoms, 128 k-points): 11 to 25 s each on 4 vCPUs (AMD EPYC), summing to 99 s.", "r²SCAN+rVV10 single point, 16 runs: from 13 s (16 atoms, 64 k-points) to 39 s (32 atoms, 32 k-points) on 16 vCPUs (AMD EPYC), summing to 5.8 min.", "r²SCAN DFPT permittivity and Born charges with their ground state (8 atoms, 5×5×5 k-mesh, further k-points of its own for the field's response): 39 s on 4 vCPUs (Intel Xeon Platinum 8259CL).", "phonopy, phonon spectrum and thermal properties from given force constants (8 atoms): 2 s on 4 vCPUs (AMD EPYC).", "phonopy, phonon density of states from given force constants (8 atoms): 2 s on 4 vCPUs (AMD EPYC).", "phonopy, phonon dispersion from given force constants (8 atoms): 2 s on 4 vCPUs (AMD EPYC).", "Together these used 1.7 vCPU-hours."]}}